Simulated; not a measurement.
{"formula": "Tm3Cu4Sn4", "space_group": "C2/m", "property": "relaxed structure and formation energy", "method": {"name": "r²SCAN", "program": "our DFT code", "known_error": "On compounds of trivalent lanthanides with 4f in the core in our tests, it missed measured volumes by 1.5% and five formation enthalpies by 0.1 eV per atom on average. Its competing phases and elements may have used any of our builds. Put on one zero, their energies agreed within 0.13 meV per atom in nine of ten, but about one magnetic run in fifty ended in another state."}, "notes": ["A learned potential took the relaxation's first steps, and DFT finished it. No distortion of lower symmetry was looked for, except any that an order of spins or orbitals brings, so the crystal may be unstable against one.", "The values with spin–orbit coupling rest on a further run, with no atom moved. All the others leave it out. The coupling's change in the states at the Fermi level is from a coarse mesh of k-points, which in our tests left it up to 0.06 per eV per atom off.", "The hull is built from a list of measured and predicted phases of these elements, in the same method. Most of those were relaxed by a learned potential and then loosely by DFT, which in a few left the potential's cell as it was.", "The states at the Fermi level are averaged over about 0.1 eV.", "A label such as Tm1 counts that element's sites, in the structure's order.", "The relaxed crystal is itself among the listed phases, one from the Materials Project.", "Tm is calculated as trivalent, with its 4f electrons held in the core, so their moment and levels are left out. Its PAW file is pslibrary's, regenerated with an added f projector that was set by agreement with VASP.", "Holding 4f in the core leaves false steps in formation energy from one lanthanide to the next. The energy above the hull mostly cancels these steps. r²SCAN puts grey tin, the reference for Sn, about 0.1 eV per atom too far below white tin, the metal (against the real difference in Mehl et al., arXiv:2010.07168). So a metal's formation energy can be about 0.1 eV too high for each Sn atom, as our fit to measured intermetallics also finds, with a wide scatter. That changes its energy above the hull only where elemental Sn is a competing phase. A frozen 4f shell overstates the lanthanides' contraction.", "Its values with spin–orbit coupling are our DFT code's without it, plus the changes that VASP finds in r²SCAN, since our DFT code can't add it with our PAW files that hold 4f electrons in the core."], "structure": {"cell": {"a": 15.948, "b": 4.382, "c": 6.902, "beta": 114.68}, "sites": [["Tm", "2a", 0, 0, 0], ["Tm", "4i", 0.1301, 0, 0.6478], ["Cu", "4i", 0.3129, 0, 0.6174], ["Cu", "4i", 0.344, 0, 0.0217], ["Sn", "4i", 0.2177, 0, 0.1962], ["Sn", "4i", 0.4877, 0, 0.6911]], "relaxed_in": "r²SCAN", "before_relaxation": {"source": "a calculated one from the Materials Project", "space_group": "C2/m", "cell": {"a": 15.982, "b": 4.389, "c": 6.89, "beta": 114.74}, "sites": [["Tm", "2a", 0, 0, 0], ["Tm", "4i", 0.1304, 0, 0.6437], ["Cu", "4i", 0.3156, 0, 0.6214], ["Cu", "4i", 0.3408, 0, 0.0216], ["Sn", "4i", 0.2172, 0, 0.1997], ["Sn", "4i", 0.49, 0, 0.6937]]}}, "values": {"formation_energy_eV_per_atom": -0.531, "energy_above_hull_meV_per_atom": 25, "band_gap_eV": 0.0, "states_at_fermi_level_per_eV_per_atom": 0.21, "unenhanced_sommerfeld_coefficient_mJ_per_K2_per_mol_of_atoms": 0.49, "density_g_per_cm3": 9.36, "volume_Å3_per_atom": 19.92, "magnetic_order_without_4f_moments": "none", "formation_energy_with_spin_orbit_eV_per_atom": -0.529, "band_gap_with_spin_orbit_eV": 0.0, "states_at_fermi_level_with_spin_orbit_per_eV_per_atom": 0.21, "dimensions_of_bonding": 3, "is_polar": false, "nearest_neighbours_Å": {"Cu–Sn": 2.59, "Tm–Cu": 3.01, "Tm–Sn": 3.01}, "neighbours": {"Tm1": "6 Sn (4 at 3.01 and 2 at 3.16 Å), 8 Cu (4 at 3.37 and 4 at 3.75 Å) and 2 Tm at 3.80 Å", "Tm2": "6 Cu at 3.01 to 3.31 Å, 7 Sn at 3.11 to 3.44 Å and 2 Tm at 3.78 and 3.80 Å [1 more Sn at 3.91 Å]", "Cu1": "4 Sn (1 at 2.62, 1 at 2.66 and 2 at 2.69 Å), 3 Cu (1 at 2.62 and 2 at 2.96 Å) and 3 Tm (1 at 3.01 and 2 at 3.22 Å)", "Cu2": "4 Sn (1 at 2.59, 2 at 2.61 and 1 at 2.75 Å), 1 Cu at 2.62 Å and 5 Tm (2 at 3.06, 1 at 3.31 and 2 at 3.37 Å)", "Sn1": "6 Cu at 2.61 to 2.75 Å and 4 Tm (2 at 3.11, 1 at 3.16 and 1 at 3.44 Å) [1 more Tm at 3.91 Å]", "Sn2": "2 Cu at 2.59 and 2.62 Å, 1 Sn at 2.82 Å and 6 Tm (2 at 3.01, 2 at 3.18 and 2 at 3.26 Å)"}, "lowest_mixture_of_other_formulas": [{"formula": "TmCuSn", "space_group": "F-43m", "share_of_atoms": 0.818, "formation_energy_eV_per_atom": -0.679, "structure_is_by_analogy": true}, {"formula": "Cu", "share_of_atoms": 0.091}, {"formula": "Sn", "share_of_atoms": 0.091}], "energy_above_that_mixture_meV_per_atom": 25}, "measured": ["The measured magnetic order is antiferromagnetic, with an incommensurate modulation on one of two Tm sites, at 1.5 K (quoted by Baran et al., 2021). The calculation holds the 4f electrons of Tm in the core, and so leaves out their moments.", "The measured Néel temperature is 2.8 K, from the heat capacity, on a polycrystal (Baran et al., Journal of Physics: Condensed Matter, 2013). The calculation holds the 4f electrons of Tm in the core, and so leaves out their moments.", "The measured effective moment of the f ion is 7.44 μB, fitted above 100 K, from the magnetic susceptibility, on a polycrystal (Baran et al., Journal of Physics: Condensed Matter, 2013).", "A real order can be non-collinear, or repeat over a longer distance than any of the few arrangements that are calculated.", "Measured: volume 19.97 Å³/atom (diffraction)."], "notes_on_the_results": {"notes": ["The formation energy is relative to hcp Tm (taken without spin, though weak 5d moments would lower that metal by about 25 meV per atom in r²SCAN with 4f frozen), fcc Cu and grey Sn.", "Another structure of this formula, one from the Materials Project in space group Immm, lies 2 meV per atom above the crystal, which counts as a tie, and has nearly the same volume.", "No lower state came from starting with parallel spins."]}, "run_times": {"relaxation_and_ground_state": ["Our DFT code, r²SCAN single point, 2 runs (11 atoms): 15 s (160 k-points, light settings) and 21 s (48 k-points, spin-polarised) on 4 vCPUs (AMD EPYC).", "Our DFT code, r²SCAN single point, 3 runs (11 atoms): from 11 s (160 k-points, spin-polarised, light settings) to 17 s (432 k-points) on 16 vCPUs (AMD EPYC), summing to 40 s.", "Our DFT code, r²SCAN relaxation (11 atoms, 200 k-points, 6 steps): 19 s on 16 vCPUs (AMD EPYC).", "Our DFT code, r²SCAN single point with band energies (11 atoms, 192 k-points, bands at 282 k-points): 21 s on 16 vCPUs (AMD EPYC)."]}}